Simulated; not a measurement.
{"formula": "CuP2O6", "space_group": "C2/c", "property": "refractive index and optical absorption", "method": {"name": "r²SCAN by independent particles, moved to HSE06's gap, without excitons, local fields, phonons or spin–orbit coupling", "program": "dft", "known_error": "We have no test on magnets, and in our tests on 54 other crystals with direct gaps over 1.2 eV, it missed the refractive index measured below the gap by 3% on average."}, "notes": ["The onsets share the error of HSE06's gap. In our tests on nine magnetic oxides of copper, HSE06's gap was always wider than the measured one, by 1.4 eV on average.", "Coordinates of k are in the reciprocal axes of the conventional cell.", "The remaining notes are on the crystal's structure and ground state.", "A crystal with this formula and space group has been made, but this one began from another, predicted structure, and needn't have the same arrangement of atoms.", "r²SCAN can choose the wrong magnetic order, or give one to a crystal that really has none."], "caution": "Some of these results are doubtful; see the notes after them.", "values": {"refractive_index_at_long_wavelengths": 1.54, "electronic_permittivity": 2.36, "refractive_index_at_589_nm": 1.55, "refractive_index_at_589_nm_by_polarisation": {"at 7° from c": 1.48, "along b": 1.57, "nearly perpendicular to the bc plane": 1.6}, "birefringence_at_long_wavelengths": 0.103, "birefringence_at_589_nm": 0.113, "abbe_number": 57, "onset_of_direct_absorption_at_1_per_μm_eV": 4.77, "onset_above_band_gap_eV": 0.02, "onset_of_direct_absorption_at_10_per_μm_eV": 5.28, "direct_absorption_at_589_nm_per_μm": 0, "efficiency_of_an_ideal_solar_cell_0.5_μm_thick_by_direct_absorption_percent": 0.0}, "structure": {"cell": {"a": 10.481, "b": 11.405, "c": 4.65, "beta": 111.29}, "sites": [["Cu", "4e", 0, 0.2095, 0.25], ["P", "8f", 0.2125, 0.4227, 0.5055], ["O", "8f", 0.1232, 0.3217, 0.5106], ["O", "8f", 0.1364, 0.0899, 0.3457], ["O", "8f", 0.1679, 0.4655, 0.1567]], "relaxed_in": "r²SCAN", "starting_structure": "a calculated one from the Alexandria database"}, "ground_state": {"method": "r²SCAN", "program": "dft", "energy_above_hull_meV_per_atom": 31, "magnetic_order": "antiferromagnetic", "kind_of_order_is_decided_in_this_method": false}, "notes_on_the_results": {"notes": ["Every transition is moved up by 2.56 eV, which makes the least direct gap 4.77 eV, as in HSE06. The band gap in HSE06 is 4.74 eV, and without phonons nothing is absorbed between the two.", "The transition across r²SCAN's least direct gap, at the zone-boundary point k = (0, 0, 0.5), is forbidden or nearly so: its Kane energy 2|p|²/m is under 0.01 eV. No transition at that point up to 3.0 eV higher has a mean Kane energy of 1 eV.", "Some polarisation reaches 1 per μm at 4.77 eV, and at 4.96 eV all of them do, a spread of 0.19 eV. The first polarisation lies nearly perpendicular to the bc plane and the last perpendicular to the ab plane, 66° apart. In between, the strongest absorption falls back to 0.64 per μm, at 4.90 eV.", "Up to 12 eV, the mean ε₂, smoothed by 0.1 eV, has peaks of 0.69 at 5.8 eV, 0.48 at 6.3 eV, 1.2 at 6.8 eV and 0.39 at 8.8 eV.", "The shift exceeds the gap that it corrects, so the strength of the absorption near the edge is uncertain. Where that absorption is strong, the index is uncertain too, even at long wavelengths. In a magnet one shift for all transitions is crude, and those within an ion's own shell, which colour many such crystals, are missing.", "The remaining notes are on the crystal's structure and ground state.", "The crystal lies 31 meV per atom above another structure of this formula, a measured one (COD 1007060) in space group C2/c too but with its atoms arranged differently.", "The magnetic order is undecided, since the lowest states are too close to rank with confidence.", "The gap depends on the order: in r²SCAN and on the same k-points, another state, with a net moment of 1.0 μB per formula unit, has a gap that is 0.08 eV narrower.", "Without a U, the gap in r²SCAN of a compound with moments on an open d shell can be several times too narrow."]}, "run_times": {"this_property": ["HSE06 single point with band energies (18 atoms, 36 k-points, bands at 7 k-points, spin-polarised): 58 s on 16 vCPUs (AMD EPYC).", "r²SCAN single point with independent-particle optics (18 atoms, 144 k-points, 121 bands, k·p interpolation between the k-points, spin-polarised): 64 s on 16 vCPUs (AMD EPYC).", "r²SCAN single point with independent-particle optics (18 atoms, 144 k-points, 1 k-point for the optics, 27 empty bands, spin-polarised): 50 s on 16 vCPUs (AMD EPYC).", "Together these used 46 vCPU-minutes."]}}